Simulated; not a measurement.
{"formula": "NdRu2P2", "space_group": "I4/mmm", "property": "surface energy and work function", "of": {"face": "(0 0 1)", "terminations": ["P, with 2 Ru at 1.16 Å beneath it as cut", "Nd, with P at 1.45 Å beneath it as cut"]}, "method": {"name": "r²SCAN on a slab", "program": "our DFT code", "known_error": "In our r²SCAN tests, work functions were 0.2 eV too low on average and up to 0.7 (37 faces of 16 crystals), and five elements' mean surface energies within 21% of measurement; compounds' are untested."}, "notes": ["The surface stress is rough: in our test on one face of a metal, it went from 0.8 to 1.9 N/m with the mesh and the thickness.", "The cut breaks 24.7 Nd–P (3.19 Å) and 24.7 Nd–Ru (3.29 Å) bonds per nm², for the two new faces together.", "The slab's two sides differ, so its energy and stress are their means, and any pair of numbers is in the order of the terminations.", "The slab is bare and stoichiometric. A learned potential (PET-OMat) chose its cut and starting positions, from which r²SCAN relaxed it, with its middle held. A reconstruction may have been missed, and no other thickness was tried.", "The remaining notes are on the crystal's structure and ground state.", "Nd is calculated as trivalent, with its 4f electrons held in the core, so their moment and levels are left out. Its PAW file is pslibrary's, regenerated with an added f projector that was set by agreement with VASP."], "values": {"mean_surface_energy_J_per_m2": 1.11, "work_function_eV": [5.0, 2.84], "mean_tensile_surface_stress_averaged_over_directions_N_per_m": -0.1, "outer_atoms_move_out_from_slab_middle_A": [{"P": -0.12}, {"Nd": -0.36}]}, "structure": {"cell": {"a": 4.027, "c": 10.419}, "sites": [["Nd", "2a", 0, 0, 0], ["Ru", "4d", 0, 0.5, 0.25], ["P", "4e", 0, 0, 0.3611]], "relaxed_in": "r²SCAN", "starting_structure": "a calculated one from the Materials Project", "slab": {"atoms": 15, "thickness_A": 15.6, "surface_cell": {"a": 4.03, "b": 4.03, "gamma": 90.0}}}, "ground_state": {"method": "r²SCAN", "program": "our DFT code", "energy_above_hull_meV_per_atom": 0, "magnetic_order_without_4f_moments": "none"}, "notes_on_the_results": {"notes": ["Another cut of this face gives 1.09 J/m²."]}, "run_times": {"this_property": ["The learned potential PET-OMat, first guess at the structure, which DFT may not use (5 atoms): 10 s on 4 vCPUs (Intel Xeon).", "The learned potential PET-OMat, screening and relaxations of candidate slabs, 3 runs (at most 112 atoms): from 49 s (1 face) to 2.1 min (12 faces) on 16 vCPUs (AMD EPYC), summing to 3.9 min.", "Our DFT code, r²SCAN relaxation in a fixed cell, 4 runs (cell with vacuum): from 19 s (15 atoms, 81 k-points, 5 steps) to 84 s (30 atoms, 45 k-points, 9 steps) on 16 vCPUs (AMD EPYC), summing to 2.9 min.", "Our DFT code, r²SCAN single point, 4 runs: from 43 s (5 atoms, 2,548 k-points) to 63 s (5 atoms, 2,450 k-points) on 4 vCPUs (AMD EPYC), summing to 3.8 min.", "Our DFT code, r²SCAN single point, 4 runs: from 29 s (20 atoms, 196 k-points, cell with vacuum) to 76 s (30 atoms, 98 k-points, cell with vacuum) on 16 vCPUs (AMD EPYC), summing to 3.3 min.", "Together these used 2.9 vCPU-hours.", "These runs were for 4 cuts of its faces together."]}}